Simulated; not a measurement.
{"material": "amorphous Si₃₀Sn₂₇Ga₂₃In₂₀ oxide", "nominal_atomic_percent": {"Ga": 8.26, "In": 7.18, "O": 64.09, "Si": 10.77, "Sn": 9.69}, "how_its_cells_were_made": "The learned potential PET-MAD-S 1.6 cooled 6 melts of about 103 atoms (starting temperature 3600 to 4100 K) at 79 to 91 K/ps, with its pressure corrected to DFT's, to 45% of their starting temperature, and then to 300 K in a few ps. VASP, in r²SCAN+rVV10 without spin, then relaxed each glass's atoms and volume at 0 K. Springs kept the hot anions from pairing. So fast a quench leaves more disorder than a real glass has, and the composition may really crystallise or unmix.", "cell": "Number 5 of 6. One cell's values scatter about the glass's.", "atoms_in_the_cell": {"Ga": 9, "In": 7, "O": 66, "Si": 11, "Sn": 10}, "structure": {"method": "A learned potential's quench, last relaxed in r²SCAN+rVV10 by our DFT code.", "cubic_cell_side_angstrom": 11.04, "positions_angstrom": {"Ga": [[3.59, 8.59, 0.84], [2.79, 5.69, 9.07], [8.58, 4.89, 8.87], [0.55, 9.79, 7.67], [6.33, 2.19, 2.06], [9.03, 5.88, 2.68], [4.27, 2.03, 9.17], [6.4, 10.4, 2.16], [1.09, 1.5, 4.47]], "In": [[6.4, 10.46, 9.51], [4.07, 6.4, 5.61], [0.43, 6.22, 7.22], [10.72, 8.35, 1.02], [6.3, 7.4, 3.12], [9.35, 8.36, 8.72], [0.26, 4.61, 10.27]], "O": [[4.88, 6.05, 3.68], [2.91, 9.96, 1.74], [2.23, 5.72, 6.25], [5.2, 0.8, 1.7], [4.43, 8.02, 7.7], [9.35, 4.11, 1.91], [10.24, 10.38, 1.09], [4.23, 1.58, 4.66], [9.18, 7.93, 10.75], [2.11, 7.33, 8.56], [3.63, 8.31, 4.96], [5.56, 8.61, 1.48], [3.59, 6.73, 1.27], [9.53, 1.74, 0.76], [9.55, 1.31, 9.03], [1.48, 1.64, 6.3], [2.11, 5.46, 10.73], [3.25, 2.62, 10.57], [7.76, 9.11, 2.8], [7.3, 10.27, 0.38], [7.55, 6.53, 1.53], [3.63, 8.91, 10.06], [5.32, 3.38, 3.15], [9.46, 5.84, 6.16], [10.46, 5.07, 3.9], [6.41, 8.32, 9.76], [10.83, 8.17, 7.26], [7.89, 7.22, 7.81], [4.8, 10.38, 6.25], [4.77, 0.32, 8.95], [7.54, 0.91, 2.8], [5.14, 10.14, 3.67], [0.11, 4.1, 6.37], [10.39, 10.94, 6.93], [10.93, 9.72, 9.47], [1.63, 3.27, 4.24], [9.97, 10.25, 3.78], [1.35, 0.87, 10.65], [2.24, 0.03, 4.45], [2.4, 9.88, 7.7], [5.21, 4.55, 0.57], [10.18, 5.85, 8.92], [8.19, 10.22, 8.35], [7.23, 3.0, 0.74], [9.87, 7.68, 2.83], [1.67, 4.39, 8.41], [8.86, 8.42, 5.24], [6.97, 5.47, 9.7], [4.61, 5.56, 9.21], [7.72, 6.03, 4.03], [9.29, 3.86, 10.3], [3.58, 2.27, 7.44], [6.23, 8.28, 5.1], [5.72, 3.12, 9.36], [5.97, 6.04, 6.57], [10.79, 1.9, 3.26], [7.94, 3.89, 7.54], [0.25, 5.75, 1.29], [8.14, 1.34, 6.79], [8.89, 3.33, 5.18], [0.87, 3.16, 0.72], [2.29, 5.03, 2.32], [1.59, 7.85, 0.88], [2.52, 1.77, 2.0], [4.01, 4.1, 5.43], [6.38, 2.86, 5.58]], "Si": [[7.81, 2.86, 6.33], [1.91, 6.25, 1.12], [8.8, 3.21, 0.67], [5.0, 3.0, 4.78], [9.97, 4.52, 5.37], [9.09, 0.44, 7.72], [9.13, 8.88, 3.75], [4.91, 9.27, 5.07], [3.16, 8.61, 8.56], [5.65, 4.52, 10.08], [2.08, 2.03, 0.46]], "Sn": [[7.35, 8.21, 0.47], [3.58, 0.3, 2.91], [2.14, 3.64, 6.39], [4.28, 4.99, 2.19], [9.49, 0.61, 2.5], [10.53, 0.39, 10.46], [7.75, 6.9, 5.83], [5.96, 6.92, 8.4], [3.28, 0.56, 6.35], [0.52, 3.9, 2.62]]}}, "density": {"method": "The volume that VASP's r²SCAN+rVV10 gave after the learned potential's quench.", "known_error": "It was 4% from the measured density (root mean square) in 45 oxide glasses and dense films.", "g_per_cm3": 4.92}, "thermal_conductivity": {"method": "Calculated by the harmonic theory of Allen and Feldman, in r²SCAN+rVV10 without spin, by our plane-wave PAW DFT code. That relaxed the cell's atoms again at its volume, to 0.003 eV/Å, and found its force constants by perturbation theory, at 500 eV and Γ. They were interpolated to 4×4×4 wavevectors, with the long-ranged forces of the Born charges. A mode's diffusivity sums its couplings to the others by the heat flux, and we gave that sum's delta function a Gaussian's standard deviation of 1.2 meV, which is four spacings of the lower half of the modes. The modes have Bose–Einstein statistics, and the structure is frozen at every temperature. Anharmonicity, the long free paths of sound waves, any electrons' heat and a film's interfaces are left out.", "known_error": "It usually reads low, and it failed its check on films. For about 55 bulk oxide glasses at room temperature, it gave a median 0.8 of the measured value, and 0.65 to 1.1 for eight in ten. About a quarter of those were measured as diffusivities, which we multiplied by our own heat capacities. For 19 oxide and nitride films the median was 0.8 too, but that range was 0.5 to 1.6, and it predicted the changes between one laboratory's films no better than assuming none. In–Zn and In–Ga–Zn oxides read 0.45 to 0.75, and no oxide of Hf or Zr could be checked. Other temperatures are nearly unchecked, and the cold values can be much lower still, as Si₃N₄'s was at 100 K.", "at_300_k_w_per_m_k": 0.634, "along_x_y_and_z_at_300_k_w_per_m_k": [0.671, 0.633, 0.599], "by_temperature_w_per_m_k": {"100 K": 0.37, "150 K": 0.478, "200 K": 0.55, "250 K": 0.599, "300 K": 0.634, "400 K": 0.679, "500 K": 0.705, "600 K": 0.72}}, "dielectric_response": {"method": "Perturbation theory in r²SCAN+rVV10 by our DFT code, on a shifted 2×2×2 mesh, with the ions' part from the harmonic modes at Γ. One soft mode can dominate that part in a cell.", "known_error": "These weren't themselves checked against measurements. In 356 oxide cells both constants were a median 2% above those of a method in VASP, whose static constant erred by about 25% against measured oxides. That one was 1.6 to 1.8 times too high for five of nine films with much La or Zr, and only 0.4 to 0.6 of the four highest measured constants, those of Nb₂O₅, SrTa₂O₆, LaLuO₃ and a bismuth borate.", "electronic_dielectric_constant": 3.34, "static_dielectric_constant": 10.6, "mean_born_charges_e": {"Ga": 2.93, "In": 3.15, "O": -1.89, "Si": 3.33, "Sn": 3.94}}, "run_times": ["r²SCAN+rVV10 relaxation, perturbation theory with a field and Allen–Feldman sums in our DFT code (103 atoms): 590 s on 16 vCPUs (AMD EPYC)."]}